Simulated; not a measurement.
{"formula": "Ca2FeO3Cl", "space_group": "P4/nmm", "property": "band gap and magnetic moments under pressure", "method": {"name": "r²SCAN+U (U = 2.5 eV on Fe), from cells of slightly less and more volume with the shape and atoms relaxed, at 0 K", "program": "dft", "known_error": "In our tests of r²SCAN on nine mostly stiff crystals without moments, the gap's dE/d ln V was on average 1.0 eV from the measured one and its dE/dP 7 meV per GPa, though a soft crystal's error per GPa can be many times that, and those tests say nothing of a magnet's slopes."}, "notes": ["The remaining notes are on the crystal's structure and ground state.", "In our tests on oxides, the gap in r²SCAN with a U missed measured ones by 0.5 eV on average, and was about as often too wide as too narrow.", "r²SCAN+U can choose the wrong magnetic order, or give one to a crystal that really has none."], "caution": "Some of these results are doubtful; see the notes after them.", "structure": {"origin_choice": 2, "cell": {"a": 3.831, "c": 13.763}, "sites": [["Ca", "2c", 0.25, 0.25, 0.0934], ["Ca", "2c", 0.25, 0.25, 0.3376], ["Fe", "2c", 0.25, 0.25, 0.7945], ["O", "2c", 0.25, 0.25, 0.932], ["O", "4f", 0.75, 0.25, 0.2302], ["Cl", "2c", 0.25, 0.25, 0.5791]], "relaxed_in": "r²SCAN+U (U = 2.5 eV on Fe)", "starting_structure": "a measured one from the Crystallography Open Database"}, "values": {"gap_slope_with_pressure_meV_per_GPa": -4.8, "gap_slope_with_log_volume_eV": 0.28, "least_direct_gap_slope_with_log_volume_eV": 0.13, "log_moment_slope_with_log_volume": 0.04, "hydrostatic_bulk_modulus_GPa": 58.1}, "ground_state": {"method": "r²SCAN+U", "program": "dft", "energy_above_hull_meV_per_atom": 6, "band_gap_eV": 2.82, "magnetic_order": "antiferromagnetic"}, "notes_on_the_results": {"notes": ["With 2% less and more volume (steps of 0.02 in ln V), and the shape and atoms relaxed, in the same magnetic order, the pressure changes by +1.43 and −0.89 GPa, which is a bulk modulus of 58.1 GPa. Each 1% of volume changes a by 0.11% and c by 0.78%.", "The r²SCAN+U gap changes by −3 meV when squeezed and by +8 meV when stretched, so dE/d ln V is 0.28 eV and dE/dP is −4.8 meV per GPa. The two sides differ, so that slope is rough.", "The least direct gap changes by 0 meV when squeezed and by +5 meV when stretched, so its dE/d ln V is 0.13 eV and its dE/dP is −2.2 meV per GPa. The two sides differ, so that slope is rough.", "The integral of the spin density's size, which is 0.65 μB per atom, changes by −0.07% when squeezed and by +0.08% when stretched, so d ln m/d ln V is 0.04.", "A slope of under 1 eV in the volume is within the method's error, so even its sign is unsure."]}, "run_times": {"this_property": ["r²SCAN+U relaxation in a fixed cell, 8 runs (28 atoms, 100 k-points, spin-polarised): from 28 s (1 step) to 56 s (5 steps) on 16 vCPUs (AMD EPYC), summing to 5.9 min.", "r²SCAN+U single point with band energies, 3 runs (28 atoms, 100 k-points, bands at 23 k-points, spin-polarised): 30 to 37 s each on 16 vCPUs (AMD EPYC), summing to 1.7 min.", "Together these used 2.0 vCPU-hours."]}}